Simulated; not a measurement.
{"formula": "PaVO4F", "space_group": "C2/m", "property": "orbital make-up of the electronic states", "method": {"name": "r²SCAN, with Löwdin's projections of the states", "program": "our DFT code", "known_error": "In our tests on 61 crystals, our DFT code and VASP agreed within 0.05 eV on a centre and 1 point on a share nine times in ten, but another choice of orbitals often changes a share by 10 to 60% of itself, and typically moves a centre by 0.1 eV, or by 0.3 for an early metal's d and 0.7 for a metal's p."}, "notes": ["Our DFT code projects the states on free atoms' orbitals, made orthogonal by Löwdin's method, and our own script averages over energy, so counts and shares are approximate.", "A shell's centre is the mean energy of the middle 80% of its filled states, over all its element's atoms, and its marks are the means around their 10% and 90% points. Its count includes its share of the bonds, so a formally empty shell has one too.", "What a shell has below the lowest energy that is counted, as in the 2s bands of N, O and F, is left out, so its count can be short.", "Energies are from the valence-band top, and states are counted down to −12 eV. A shell may have gaps between its marks, so its centre is a mean and needn't be a level. Weight in a distant band can pull a mark far out, and the centre too.", "In reality the 5f states of Pa are much changed by spin–orbit coupling and by correlation, which are left out, so their figures are only a rough guide.", "The shares of the highest filled and the lowest empty state are means over any states that are degenerate with them. Those within 0.3 eV can differ, since a flatter band nearby can outweigh that state.", "The rest of the states lies in shells that aren't named, such as most elements' outer s, or in no orbital, as between the atoms. Most metals' empty p shells aren't projected on, so their neighbours' counts and shares take in part of that weight.", "The d shell of Pa is wide enough to take in part of the neighbours' states, so its weight in the filled states can be too high.", "The remaining notes are on the crystal's structure and ground state.", "Few compounds of Pa have been made, so a missing competing phase is likelier than usual.", "r²SCAN can choose the wrong magnetic order, or give one to a crystal that really has none."], "caution": "The crystal's structure or ground state is in some doubt; see the notes after the results.", "values": {"filled_shells": {"Pa 6d": {"electrons_per_atom": 1.4, "centre_eV": -6.03, "lower_mark_eV": -7.0, "upper_mark_eV": -4.2}, "Pa 5f": {"electrons_per_atom": 1.4, "centre_eV": -4.6, "lower_mark_eV": -6.1, "upper_mark_eV": -1.6}, "V 3d": {"electrons_per_atom": 3.0, "centre_eV": -4.31, "lower_mark_eV": -6.5, "upper_mark_eV": -0.1}, "O 2p": {"electrons_per_atom": 4.7, "centre_eV": -4.65, "lower_mark_eV": -6.5, "upper_mark_eV": -3.2}, "F 2p": {"electrons_per_atom": 5.4, "centre_eV": -5.71, "lower_mark_eV": -6.9, "upper_mark_eV": -4.4}}, "shares_within_0.3_eV_of_the_valence_band_top_percent": {"V 3d": 66, "O 2p": 16, "Pa 5f": 14, "Pa 6d": 2, "the rest": 3}, "shares_within_0.3_eV_of_the_conduction_band_bottom_percent": {"Pa 5f": 55, "V 3d": 36, "O 2p": 5, "Pa 6d": 2, "the rest": 1}, "shares_of_the_highest_filled_state_percent": {"V 3d": 68, "O 2p": 18, "Pa 5f": 7, "Pa 6d": 3, "F 2p": 1, "the rest": 3}, "shares_of_the_lowest_empty_state_percent": {"Pa 5f": 59, "V 3d": 34, "O 2p": 4, "Pa 6d": 2}}, "structure": {"cell": {"a": 9.545, "b": 6.883, "c": 6.808, "beta": 107.46}, "sites": [["Pa", "4i", 0.2204, 0, 0.1101], ["V", "4i", 0.3536, 0, 0.6996], ["O", "4i", 0.2505, 0, 0.4477], ["O", "4i", 0.4575, 0, 0.236], ["O", "8j", 0.2042, 0.311, 0.1487], ["F", "4i", 0.0176, 0, 0.8309]], "relaxed_in": "r²SCAN", "starting_structure": "a calculated one from the Alexandria database"}, "ground_state": {"method": "r²SCAN", "program": "our DFT code", "energy_above_hull_meV_per_atom": 62, "magnetic_order": "antiferromagnetic"}, "notes_on_the_results": {"notes": ["The remaining notes are on the crystal's structure and ground state.", "Without a U, the gap in r²SCAN of a compound with moments on an open d shell can be several times too narrow."]}, "run_times": {"this_property": ["Our DFT code, r²SCAN single point with density of states (14 atoms, 180 k-points, 900-point k-mesh for the density of states, spin-polarised): 3.4 min on 16 vCPUs (Intel Xeon)."]}}